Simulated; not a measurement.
{"formula": "K4(H3AsO4)(HSO4)2(SO4)", "space_group": "P-1", "property": "effective masses", "method": {"name": "r²SCAN without spin–orbit coupling or phonons, as the bare bands' conductivity masses, averaged over each edge's carriers at 300 K", "program": "The DFT code and BoltzTraP2 26.3.1", "known_error": "We have no test on bands as narrow as its holes', whose masses depend strongly on the functional, and whose real carriers often hop as small polarons, while in our tests the electrons' masses of 12 semiconductors were 8% off HSE06's."}, "notes": ["A carrier's mass is the harmonic mean over directions.", "The distance to the next band is the least at one k-point, among the states within 0.1 eV of the edge.", "A density-of-states mass gives the effective density of states at 300 K, and can lie under the conductivity mass where a band isn't parabolic.", "Values are capped at 50 mₑ. A heavier mass is only rough, and the interpolation's noise can make it far too light.", "The calculated cell is nearly 2 copies of a smaller one. That folds the bands, so the next band can be the same one, brought from another wavevector.", "The remaining notes are on the crystal's structure and ground state.", "The gap in r²SCAN is typically 20 to 30% too narrow, by our tests."], "values": {"electron_mass_mₑ": 1.1, "electron_masses_by_direction_mₑ": {"at 8° from [01−1]": 0.98, "at 9° from a": 1.0, "at 12° from [1−1−1]": 1.2}, "electron_density_of_states_mass_mₑ": 1.0, "effective_density_of_conduction_states_at_300_K_per_cm3": 2.5e+19, "distance_to_the_next_conduction_band_eV": 0.42, "hole_mass_mₑ": "over 50", "hole_masses_by_direction_mₑ": {"at 8° from c": "over 50", "at 8° from [1−10]": "over 50", "at 22° from [11−1]": "over 50"}, "hole_density_of_states_mass_mₑ": 34, "effective_density_of_valence_states_at_300_K_per_cm3": 4.9e+21, "distance_to_the_next_valence_band_eV": 0.0}, "structure": {"cell": {"a": 8.896, "b": 10.113, "c": 10.69, "alpha": 72.57, "beta": 66.31, "gamma": 65.29}, "sites": [["K", "2i", 0.2167, 0.0456, 0.0063], ["K", "2i", 0.2323, 0.5726, 0.0951], ["K", "2i", 0.2441, 0.924, 0.3988], ["K", "2i", 0.2678, 0.479, 0.509], ["H", "2i", 0.1869, 0.4101, 0.8512], ["H", "2i", 0.2192, 0.7746, 0.8638], ["H", "2i", 0.2581, 0.2617, 0.2557], ["H", "2i", 0.3233, 0.1164, 0.6453], ["H", "2i", 0.3292, 0.7411, 0.6289], ["As", "2i", 0.4728, 0.8181, 0.7192], ["S", "2i", 0.0333, 0.6968, 0.7699], ["S", "2i", 0.0441, 0.1808, 0.6888], ["S", "2i", 0.4664, 0.3251, 0.8151], ["O", "2i", 0.0111, 0.1433, 0.8386], ["O", "2i", 0.0342, 0.5444, 0.7949], ["O", "2i", 0.06, 0.0606, 0.6304], ["O", "2i", 0.0726, 0.7205, 0.8821], ["O", "2i", 0.0778, 0.6772, 0.3507], ["O", "2i", 0.1412, 0.1969, 0.2343], ["O", "2i", 0.1677, 0.7202, 0.6351], ["O", "2i", 0.2253, 0.2071, 0.6211], ["O", "2i", 0.2739, 0.3194, 0.8851], ["O", "2i", 0.3129, 0.7988, 0.8739], ["O", "2i", 0.3325, 0.3092, 0.2654], ["O", "2i", 0.4282, 0.8241, 0.1412], ["O", "2i", 0.4442, 0.7591, 0.5992], ["O", "2i", 0.4771, 0.9863, 0.6819], ["O", "2i", 0.4721, 0.4381, 0.8698], ["O", "2i", 0.4992, 0.3606, 0.6655]], "relaxed_in": "r²SCAN", "starting_structure": "a calculated one from the Materials Project"}, "ground_state": {"method": "r²SCAN", "program": "dft", "energy_above_hull_meV_per_atom": 0, "magnetic_order": "none"}, "notes_on_the_results": {"notes": ["Holes: 160 mₑ at 8° from c, 230 at 8° from [1−10] and 1300 at 22° from [11−1], with a harmonic mean of 270. Their density-of-states mass, with all bands and valleys, is 33.6 mₑ. At the edge's own wavevector, the next band lies 0.02 eV lower. Among the states within 0.1 eV of the edge, that vertical distance falls to zero."]}, "run_times": {"this_property": ["r²SCAN single point with band energies, 5 runs (58 atoms, 18 k-points): from 35 s (bands at 42 k-points) to 2.2 min (bands at 320 k-points) on 16 vCPUs (AMD EPYC), summing to 8.2 min.", "BoltzTraP2, band interpolation and Boltzmann transport (58 atoms, 16 bands, 417 irreducible k-points): 6 s on 4 vCPUs (Intel Xeon).", "Together these used 2.2 vCPU-hours."]}}